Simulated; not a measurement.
{"formula": "CaB5O8(OH)·H2O", "space_group": "P2_1/c", "property": "point defect", "of": {"defect": "interstitial O"}, "method": {"name": "r²SCAN+rVV10 supercell at one k-point, searched from several starting structures in PBEsol, corrected for its size, and set against HSE06's band edges", "program": "VASP 6.6.1, with our DFT code for the band edges and the permittivity, and pydefect 0.10.1 for the correction"}, "notes": ["Charges from +2 to −2 were calculated, in a supercell of 228 atoms whose images lie 11.2 Å apart. There, at one mean-value k-point, away from Γ, VASP relaxed 16 defect structures with PBEsol, and then, with r²SCAN+rVV10, the best at each charge that the defect held. A relaxation stops, often at its first step in the second functional, once it is predicted to gain under 4 meV more in the first or 8 meV in the second, and that gain is counted. One that runs out of steps may have up to 50 meV left. The size correction (after Kumagai and Oba) uses a static permittivity of 6.0 to 8.0 by axis.", "Each charge's spin was chosen at a k-point that splits degenerate levels, and in PBEsol unless another came close there, so a higher one may be the true one. Only its likeliest places were calculated, so a lower one may have been missed. Only the nearest neighbours are listed, so longer bonds may be left out.", "The remaining notes are on the crystal's structure and ground state.", "The gap in r²SCAN+rVV10 is typically 20 to 30% too narrow, by our tests."], "caution": "Some of these results are doubtful; see the notes after them.", "structure": {"cell": {"a": 6.511, "b": 19.355, "c": 6.513, "beta": 119.4}, "sites": [["Ca", "4e", 0.1813, 0.1933, 0.0414], ["H", "4e", 0.1213, 0.0391, -0.0542], ["H", "4e", 0.1764, 0.5426, 0.093], ["H", "4e", 0.374, 0.0519, 0.1571], ["B", "4e", 0.0872, 0.155, 0.551], ["B", "4e", 0.2222, 0.6841, 0.3487], ["B", "4e", 0.3229, 0.6716, 0.0417], ["B", "4e", 0.3239, 0.0491, 0.6478], ["B", "4e", 0.4866, 0.6599, 0.7685], ["O", "4e", 0.0099, 0.1912, 0.3204], ["O", "4e", 0.0921, 0.6659, 0.8764], ["O", "4e", 0.1082, 0.0813, 0.5249], ["O", "4e", 0.2149, 0.0718, 0.0677], ["O", "4e", 0.2724, 0.6905, 0.5745], ["O", "4e", 0.3, 0.1884, 0.7257], ["O", "4e", 0.3337, 0.5217, 0.1632], ["O", "4e", 0.3902, 0.6721, 0.282], ["O", "4e", 0.4733, 0.5855, 0.7393], ["O", "4e", 0.5023, 0.6781, 0.9968]], "relaxed_in": "r²SCAN+rVV10", "starting_structure": "a measured one from the Crystallography Open Database"}, "values": {"stable_charges": null, "transition_levels": null, "formation_energy_with_fermi_level_at_valence_band_top_eV": null, "formation_energy_with_fermi_level_in_mid_gap_eV": null}, "ground_state": {"method": "r²SCAN+rVV10", "program": "our DFT code", "energy_above_hull_meV_per_atom": 8, "magnetic_order": "none"}, "notes_on_the_results": {"notes": ["The band edges are HSE06's, by our DFT code, 7.3 eV apart. Aligned by the mean electrostatic potential, HSE06's valence-band top lies 0.82 eV below r²SCAN+rVV10's, and its conduction-band bottom 0.46 eV above r²SCAN+rVV10's, whose gap is 6.04 eV with the supercell's settings. Unless it is said below, a deep level stays put while those edges move, so its depth changes by that edge's shift.", "The defect's levels aren't settled, since at a charge of +2 and −2 a run didn't finish or didn't settle.", "The study goes on without counting those runs of the defect, so none of the numbers below is settled. That leaves no calculated state at a charge of +2 and −2, though one there may be stable. It may lie far lower, so any formation energy below may be far too high, and any charge beyond those that were calculated is a guess. As the Fermi level rises through the gap, the defect's charge goes from +1 to 0, then −1. (+1/0) lies 1.54 eV above the valence-band top and 5.79 eV below the conduction-band bottom. (0/−1) lies 2.54 eV above the valence-band top and 4.79 eV below the conduction-band bottom.", "At a charge of −1, with one unpaired electron and 78% of the atoms' spin on one O, it has 1 B at 1.49 Å and 1 H at 1.72 Å, and one H atom has moved 1.1 Å towards it. At a charge of 0, it has 1 O at 1.48 Å and 1 B at 1.58 Å. At a charge of +1, with one unpaired electron and 69% of the atoms' spin on one O, it has 1 O at 1.34 Å.", "Formation energy, not settled: 1.55 eV with the Fermi level in mid-gap (1.13 eV at the valence-band top and −2.12 eV at the conduction-band bottom), under the conditions of growth that favour the defect most, with a chemical potential, counted from the element at 0 K, of −1.10 eV for O, in equilibrium with O₂ gas at 1000 K and 1 bar. Under the conditions that favour it least, it costs 0.75 eV more. Where the energy is below zero, the defect would form until it had moved the Fermi level. These energies put the crystal 8 meV per atom above its competing phases of other formulas, which is within the functional's error, so it is taken as level with them, which narrows the chemical potentials' range or fixes them.", "At a charge of 0 the defect can capture an electron from the conduction-band bottom, which frees 4.79 eV. Its luminescence isn't settled, since the run at a charge of −1 with the atoms held didn't finish.", "At a charge of −2 at least one starting structure didn't settle, or rearranged the whole cell, and is left out."], "on_the_method": {"known_error": "This sort of defect wasn't checked systematically, but donors' levels deeper than 0.1 eV were 0.4 eV from measured ones on average, and anion vacancies' 0.6 eV; formation energies were 0.5 eV off for Schottky and Frenkel pairs, nearly all in halides, and a like calculation of neutral oxygen vacancies was 0.8 eV off."}}, "run_times": {"this_property": ["Our DFT code, r²SCAN single point, 2 runs (76 atoms): 13 s (12 k-points) and 36 s (72 k-points) on 16 vCPUs (AMD EPYC).", "Our DFT code, r²SCAN single point with band energies, 4 runs (76 atoms): from 15 s (12 k-points, bands at 10 k-points) to 41 s (12 k-points, bands at 54 k-points) on 16 vCPUs (AMD EPYC), summing to 97 s.", "Our DFT code, HSE06 single point with band energies (76 atoms, 9 k-points, bands at 1 k-point): 2.4 min on 32 vCPUs (AMD EPYC).", "Our DFT code, r²SCAN DFPT Γ-point phonons, permittivity and Born charges with their ground state (76 atoms, 12 k-points, further k-points of its own for the field's response): 4.3 min on 16 vCPUs (AMD EPYC).", "pydefect, finite-size charge corrections, 11 runs: 2 to 5 s each on 4 vCPUs, summing to 35 s.", "Its runs, timed or not, include those on the perfect crystal, and any on an element, but not those behind its hull of competing phases."]}}